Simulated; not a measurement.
{"material": "amorphous B₆₈H₃₂ at 2.122 g/cm³", "family": "covalent amorphous films", "design": {"base": "B", "second": "H", "second_percent": 32, "third": null, "third_percent": 0, "fourth": null, "fourth_percent": 0, "packing": 104}, "nominal_atomic_percent": {"B": 68.0, "H": 32.0}, "method": "One cell of this glass, which learned potentials quenched from the melt and DFT then relaxed. One cell's values scatter about the glass's. Springs hindered gas molecules from forming while it was hot, and where there is Si they also hinder any O from bonding to C or H. The density is an input. So fast a quench leaves far more dangling bonds than a real film has, and the composition may really crystallise or unmix. VASP then calculated the cells in r²SCAN+rVV10 at one k-point, without spin. A cell counts as relaxed if no force is over 0.15 eV/Å. A learned potential proposes how the ions follow a strain or a field, and directions in which it slides are pinned. That can leave one cell's modulus a fifth too high. The moduli are Voigt's averages, an upper bound. Neighbours are counted within 0.4 Å of the sum of their covalent radii but not across four-membered rings, and their means are over the atoms other than hydrogen. The mean bond length averages each kind of bond's median, and leaves out bonds to hydrogen. The formation energy is from the elements' crystals and molecules, whose runs had their own cutoff and k-meshes, with no correction. The electrons' responses are plain r²SCAN's. The spectrum is of independent electrons on a finer mesh, with the empty bands raised by HSE06's shift. The index is at 633 nm, from ε∞ in a finite field, with that spectrum's dispersion. A defect's absorption can pull a cell's index below √ε∞.", "check_against_measurements": {"summary": "Against measurements on deposited films, at their measured densities, this method's mean error, and its root-mean-square error in a change, were: Young's modulus 15% high and 31% (9 cases, and 4 with no value); index 31% high and 76% (10 cases, and 7 with no value); dielectric constant κ 4% low and 23% (13 cases, and 1 with no value). Over amorphous materials of all sorts, they were 1% high and 2% for 50 bond lengths, and 1% high and 13% for 53 coordination numbers. The index did no better than predicting no change. No formation energy or thermal conductivity was compared.", "properties": {"Young's modulus": {"bar": "missed, with an error in a change of 31%, against a bar of 22% and 143% for predicting no change", "least_change_taken_as_resolved": "37%"}, "dielectric constant κ": {"bar": "missed, with an error in a change of 23%, against a bar of 15% and 40% for predicting no change", "least_change_taken_as_resolved": "27%"}, "mean bond length": {"bar": "missed, with an error in a change of 2.7% among films, against a bar of 2% and 22% for predicting no change", "least_change_taken_as_resolved": "4%"}, "mean coordination number": {"bar": "missed, with an error in a change of 13% (15% among films), against a bar of 10% and 69% for predicting no change", "least_change_taken_as_resolved": "17%"}}, "failed": {"refractive index": "an error in a change of 76%, against a bar of 3.5% and 18% for predicting no change"}}, "atoms_in_the_cell": {"B": 87, "H": 41}, "density_g_per_cm3": 2.122, "youngs_modulus_gpa": 255.178, "mean_coordination": 6.253, "mean_bond_length_angstrom": 1.762, "formation_energy_ev_per_atom": 0.144, "pressure_gpa": 19.751, "bulk_modulus_gpa": 169.886, "shear_modulus_gpa": 102.099, "failures": [], "structure_from_the_learned_potential": {"cubic_cell_side_angstrom": 9.159, "positions_angstrom": {"B": [[8.633, 6.607, 7.762], [1.046, 5.995, 5.78], [7.148, 5.958, 8.321], [7.303, 7.683, 8.295], [8.973, 8.691, 3.178], [5.897, 5.576, 0.332], [5.743, 3.068, 8.239], [7.465, 4.954, 0.684], [0.967, 3.088, 0.437], [0.993, 7.547, 2.591], [4.321, 2.318, 1.839], [0.253, 2.295, 5.537], [7.829, 5.695, 2.202], [1.233, 1.434, 6.65], [0.239, 6.181, 1.891], [5.822, 1.446, 8.325], [5.594, 7.954, 7.739], [7.441, 1.454, 8.684], [8.551, 2.304, 0.629], [8.22, 7.485, 2.083], [6.424, 0.649, 0.67], [3.856, 8.363, 7.681], [1.883, 6.751, 4.45], [3.653, 2.372, 4.565], [1.428, 5.9, 2.989], [5.937, 3.115, 2.039], [5.534, 5.689, 7.751], [4.663, 4.115, 2.46], [4.591, 5.489, 1.459], [4.434, 8.416, 1.497], [7.123, 5.262, 3.799], [6.081, 3.872, 3.712], [0.818, 4.058, 8.11], [4.998, 0.044, 8.78], [8.797, 3.995, 0.185], [1.576, 2.245, 8.167], [6.163, 3.824, 0.594], [6.094, 8.115, 0.366], [7.712, 2.311, 5.929], [8.793, 8.45, 4.924], [7.724, 8.423, 0.751], [8.779, 5.077, 5.147], [0.717, 0.465, 8.05], [5.586, 0.423, 6.998], [8.714, 6.739, 6.096], [3.338, 3.192, 3.031], [3.078, 6.038, 0.885], [4.337, 6.779, 7.356], [7.39, 8.091, 3.78], [6.732, 5.202, 6.749], [6.316, 6.807, 4.408], [1.009, 7.645, 5.622], [6.881, 2.32, 3.159], [3.417, 8.841, 0.091], [4.188, 0.59, 4.123], [7.316, 5.951, 5.447], [8.774, 0.895, 6.305], [8.756, 3.732, 6.165], [6.847, 8.51, 6.767], [5.583, 6.937, 1.579], [4.603, 0.572, 2.491], [5.105, 1.496, 5.164], [7.239, 3.553, 7.067], [8.646, 0.528, 0.196], [7.346, 7.644, 5.468], [5.163, 3.207, 5.266], [0.865, 1.395, 0.417], [9.079, 4.904, 3.189], [6.715, 6.791, 2.781], [5.921, 0.898, 3.703], [1.168, 8.373, 4.126], [7.43, 3.236, 8.761], [5.935, 1.47, 2.014], [4.288, 4.109, 4.12], [2.996, 7.121, 8.617], [1.161, 5.108, 4.394], [7.133, 1.093, 7.052], [2.878, 7.686, 1.159], [5.644, 4.011, 6.806], [3.967, 6.899, 2.149], [6.52, 2.298, 4.783], [4.14, 5.585, 8.757], [8.25, 4.653, 7.897], [3.274, 1.504, 3.001], [1.151, 3.116, 6.692], [4.17, 3.375, 6.819], [8.197, 0.035, 7.794]], "H": [[3.89, 5.088, 4.633], [3.917, 6.468, 6.294], [3.792, 8.771, 4.644], [2.243, 5.239, 0.82], [1.97, 6.915, 8.095], [1.708, 3.463, 1.264], [9.151, 3.778, 2.846], [0.567, 2.235, 4.396], [2.738, 2.229, 8.325], [1.359, 8.657, 8.061], [3.406, 4.252, 6.698], [2.719, 2.363, 5.253], [8.043, 2.245, 3.174], [1.843, 4.18, 4.533], [3.286, 8.89, 6.802], [4.705, 0.735, 6.166], [5.024, 3.599, 0.043], [1.486, 1.049, 1.34], [3.033, 6.813, 4.64], [3.805, 2.325, 7.147], [3.604, 4.574, 8.456], [8.945, 0.628, 2.763], [8.177, 2.327, 1.724], [3.837, 6.871, 3.301], [1.861, 0.141, 4.201], [2.257, 3.521, 2.758], [5.165, 6.931, 4.642], [0.347, 6.78, 8.513], [2.144, 0.885, 6.168], [2.038, 3.691, 6.227], [8.565, 0.504, 5.102], [2.194, 1.16, 2.734], [1.72, 5.635, 6.654], [1.638, 8.135, 6.455], [1.73, 8.15, 1.659], [6.763, 9.143, 3.569], [1.62, 4.905, 8.162], [0.594, 5.928, 0.809], [3.874, 2.348, 0.745], [2.34, 5.33, 2.559], [2.752, 0.622, 0.127]]}}, "structure_relaxed_by_dft": {"cubic_cell_side_angstrom": 9.159, "positions_angstrom": {"B": [[8.603, 6.672, 7.776], [1.07, 5.972, 5.811], [7.107, 5.976, 8.283], [7.273, 7.702, 8.245], [9.027, 8.664, 3.13], [5.842, 5.647, 0.317], [5.712, 3.068, 8.236], [7.361, 4.966, 0.614], [0.946, 3.085, 0.468], [0.943, 7.535, 2.45], [4.3, 2.242, 1.858], [0.287, 2.314, 5.552], [7.867, 5.661, 2.153], [1.319, 1.488, 6.662], [0.301, 6.081, 1.867], [5.808, 1.445, 8.357], [5.566, 7.905, 7.7], [7.427, 1.43, 8.683], [8.517, 2.306, 0.635], [8.291, 7.447, 1.985], [6.388, 0.622, 0.665], [3.824, 8.329, 7.642], [1.97, 6.663, 4.533], [3.654, 2.473, 4.609], [1.474, 5.937, 3.019], [5.887, 3.065, 2.033], [5.482, 5.713, 7.714], [4.737, 4.179, 2.514], [4.567, 5.529, 1.471], [4.35, 8.423, 1.493], [7.175, 5.234, 3.796], [6.105, 3.876, 3.711], [0.805, 4.117, 8.141], [4.968, 0.019, 8.794], [8.801, 4.017, 0.219], [1.565, 2.322, 8.177], [6.047, 3.857, 0.635], [6.1, 8.079, 0.344], [7.72, 2.309, 5.977], [8.851, 8.409, 4.873], [7.731, 8.42, 0.705], [8.779, 5.068, 5.102], [0.689, 0.485, 7.97], [5.53, 0.44, 7.015], [8.737, 6.727, 6.096], [3.36, 3.202, 3.033], [3.07, 6.026, 0.858], [4.264, 6.76, 7.325], [7.445, 8.082, 3.758], [6.679, 5.219, 6.717], [6.347, 6.838, 4.343], [1.059, 7.607, 5.598], [6.872, 2.248, 3.224], [3.372, 8.836, 0.049], [4.235, 0.5, 4.163], [7.32, 5.953, 5.425], [8.872, 0.901, 6.34], [8.73, 3.746, 6.153], [6.821, 8.52, 6.727], [5.548, 6.964, 1.575], [4.546, 0.525, 2.539], [5.031, 1.498, 5.227], [7.222, 3.574, 7.094], [8.661, 0.541, 0.152], [7.369, 7.644, 5.45], [5.131, 3.181, 5.304], [0.854, 1.399, 0.441], [9.11, 4.888, 3.195], [6.74, 6.768, 2.721], [5.885, 0.862, 3.693], [1.247, 8.25, 4.06], [7.371, 3.331, 8.843], [5.914, 1.452, 2.005], [4.343, 4.163, 4.117], [2.956, 7.107, 8.588], [1.199, 5.101, 4.414], [7.1, 1.082, 7.039], [2.809, 7.678, 1.121], [5.624, 3.983, 6.794], [3.907, 6.923, 2.136], [6.521, 2.319, 4.816], [4.115, 5.588, 8.747], [8.237, 4.658, 7.902], [3.267, 1.54, 3.06], [1.161, 3.178, 6.705], [4.173, 3.272, 6.853], [8.172, 0.021, 7.776]], "H": [[3.961, 5.125, 4.678], [3.843, 6.401, 6.282], [3.844, 8.683, 4.701], [2.248, 5.212, 0.84], [1.933, 6.911, 8.061], [1.705, 3.441, 1.286], [0.044, 3.759, 2.849], [0.602, 2.266, 4.408], [2.714, 2.373, 8.404], [1.341, 8.682, 7.997], [3.464, 4.205, 6.764], [2.709, 2.499, 5.265], [8.038, 2.131, 3.217], [1.85, 4.135, 4.496], [3.302, 8.883, 6.75], [4.606, 0.796, 6.245], [4.966, 3.565, 0.027], [1.544, 1.042, 1.309], [3.12, 6.749, 4.713], [3.795, 2.236, 7.2], [3.616, 4.575, 8.438], [9.01, 0.61, 2.72], [8.121, 2.306, 1.708], [3.79, 6.853, 3.283], [1.947, 0.023, 4.119], [2.295, 3.586, 2.774], [5.203, 7.024, 4.576], [0.285, 6.819, 8.576], [2.247, 0.962, 6.176], [2.034, 3.795, 6.271], [8.707, 0.472, 5.134], [2.156, 1.224, 2.865], [1.683, 5.617, 6.726], [1.633, 8.198, 6.411], [1.638, 8.196, 1.517], [6.857, 0.036, 3.651], [1.572, 4.987, 8.255], [0.693, 5.778, 0.807], [3.861, 2.277, 0.76], [2.393, 5.397, 2.575], [2.725, 0.642, 0.047]]}}, "run_times": ["melt and quenches on learned NEPs in LAMMPS, and an anneal on PET-MAD-S 1.6, 6 runs (128 atoms): 7,193 to 8,665 s each on 4 vCPUs (AMD EPYC).", "r²SCAN+rVV10 relaxation in VASP, 5 runs (128 atoms): 350 to 1,130 s each on 16 vCPUs (AMD EPYC, Intel Xeon).", "r²SCAN response to a field in VASP, 3 runs (128 atoms): 405 to 451 s each on 16 vCPUs (AMD EPYC, Intel Xeon).", "r²SCAN+rVV10 force constants in VASP, 3 runs (128 atoms): 336 to 571 s each on 16 vCPUs (AMD EPYC, Intel Xeon).", "r²SCAN+rVV10 elastic constants in VASP, 5 runs (128 atoms): 503 to 1,177 s each on 16 vCPUs (AMD EPYC).", "HSE06 levels in VASP, 3 runs (128 atoms): 50 to 62 s each on 16 vCPUs (AMD EPYC).", "r²SCAN optical spectrum in VASP, 3 runs (128 atoms): 149 to 232 s each on 16 vCPUs (AMD EPYC, Intel Xeon)."]}